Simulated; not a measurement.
{"formula": "RbBaScSi3O9", "space_group": "P2_1/c", "property": "point defect", "of": {"defect": "O vacancy", "site": ["O", "4e", 0.0998, 0.7149, 0.0048]}, "method": {"name": "r²SCAN supercell at one k-point, searched from several starting structures in PBEsol, corrected for its size, and set against HSE06's band edges", "program": "VASP 6.6.1, with our DFT code for the band edges and the permittivity, and pydefect 0.10.1 for the correction", "known_error": "Seven anion vacancies' levels were 0.6 eV from measured ones on average; formation energies were 0.5 eV off for Schottky and Frenkel pairs, nearly all in halides, and a like calculation of neutral oxygen vacancies was 0.8 eV off."}, "notes": ["The remaining notes are on the crystal's structure and ground state.", "The gap in r²SCAN is typically 20 to 30% too narrow, by our tests."], "caution": "Some of these results are doubtful; see the notes after them.", "values": {"host_band_gap_eV": 6.5, "stable_charges": [2, 0], "further_charges_may_be_stable": true, "transition_levels": [{"charges": "+2/0", "above_valence_band_eV": 3.45, "below_conduction_band_eV": 3.05}], "formation_energy_with_fermi_level_at_valence_band_top_eV": {"+2": -5.71, "+1": -2.17, "0": 1.19}, "formation_energy_with_fermi_level_in_mid_gap_eV": 0.79, "growth_for_these_energies": {"favours_the_defect": "most", "chemical_potentials_from_elements_at_0_K_eV": {"O": -4.65}, "in_equilibrium_with": ["elemental Si", "solid RbBaScSi₂O₇ from our own calculations"]}, "opposite_growth": {"chemical_potentials_from_elements_at_0_K_eV": {"O": -1.1}, "in_equilibrium_with": ["O₂ gas at 1000 K and 1 bar"], "adds_to_formation_energy_eV": 3.55}, "capture_of_a_carrier": {"charge_before": 0, "captures": "hole", "zero_phonon_line_eV": 3.36, "relaxation_energy_eV": null, "mean_phonon_energy_meV": null, "huang_rhys_factor": null, "classical_barrier_to_nonradiative_capture_eV": null, "emission_peak_if_radiative_eV": null, "emission_width_at_300_K_eV": null}}, "structure": {"cell": {"a": 6.97, "b": 10.226, "c": 13.758, "beta": 120.36}, "sites": [["Rb", "4e", 0.1648, 0.0537, 0.4207], ["Ba", "4e", 0.1711, 0.0588, 0.9122], ["Sc", "4e", 0.4777, 0.5039, 0.7343], ["Si", "4e", 0.1155, 0.2482, 0.6229], ["Si", "4e", 0.2503, 0.7465, 0.816], ["Si", "4e", 0.3698, 0.7357, 0.058], ["O", "4e", 0.0092, 0.2478, 0.2067], ["O", "4e", 0.0998, 0.7149, 0.0048], ["O", "4e", 0.1939, 0.1072, 0.1107], ["O", "4e", 0.2408, 0.6297, 0.7364], ["O", "4e", 0.2793, 0.1275, 0.6536], ["O", "4e", 0.3014, 0.6069, 0.295], ["O", "4e", 0.4097, 0.706, 0.9498], ["O", "4e", 0.44, 0.6132, 0.5899], ["O", "4e", 0.4945, 0.1252, 0.352]], "relaxed_in": "r²SCAN", "starting_structure": "a measured one from the Crystallography Open Database"}, "ground_state": {"method": "r²SCAN", "program": "our DFT code", "energy_above_hull_meV_per_atom": 0, "magnetic_order": "none"}, "notes_on_the_results": {"notes": ["Charges from +2 to 0 were calculated, in a supercell of 120 atoms whose images lie 12.4 Å apart. There, at one mean-value k-point, away from Γ, VASP relaxed about 17 defect structures with PBEsol, and then, with r²SCAN, the best at each charge that the defect held. A relaxation stops, often at its first step in the second functional, once it is predicted to gain under 4 meV more in the first or 8 meV in the second, and that gain is counted. One that runs out of steps may have up to 50 meV left. The size correction (after Kumagai and Oba) uses a static permittivity of 8.5 to 10.1 by axis. Of three sites it is on the one that is lowest at a charge of +2, by 0.07 and 1.60 eV in PBEsol. Its other charges were started only there, and on another site its levels may differ. Of the nine sites that O has, only three were calculated.", "Aligned by the mean electrostatic potential, HSE06's valence-band top lies 0.80 eV below r²SCAN's, and its conduction-band bottom 0.24 eV above r²SCAN's, whose gap is 5.46 eV with the supercell's settings. Unless it is said below, a deep level stays put while those edges move, so its depth changes by that edge's shift.", "The level (+2/0) takes more than one electron at once, but there the charge +1 lies 0.09 eV higher, so near that a negative U isn't shown.", "At a charge of +2, one O atom nearby moves 1.4 Å, to lie between two empty sites, and then has 2 Si at 1.69 Å, while one other O atom moves 1.0 Å towards the site. At a charge of 0, its 2 nearest Si (at first 1.66 Å away) move about 0.25 Å inwards.", "At a charge of 0 the defect can capture a hole from the valence-band top, which frees 3.36 eV. The energy that the atoms then give to phonons is uncertain, since before they move the captured carrier may lie partly in a band, so it isn't given, and nor is what follows from it. Any error in HSE06's gap passes into these energies. This capture is at the level (+1/0), 3.36 eV above the valence-band top and 3.14 eV below the conduction-band bottom. That isn't among the levels above, since the state at a charge of +1 misses being stable by 0.09 eV where it comes nearest. In that state, with one unpaired electron and 45% of the atoms' spin on one Si, one Si atom nearby moves 1.0 Å away from the site, and then has 4 O at 1.59 to 1.73 Å. The hole is taken from its band's edge, though by this method it first traps itself in this crystal, by 1.05 eV, which would lower the zero-phonon line by as much.", "No run was made at a negative charge, since the search stops where PBEsol shows no level of the defect's own for more electrons, so such a state isn't ruled out.", "O₂ is taken as no richer than at 1000 K and 1 bar, and all else is at 0 K. With the Fermi level less than 2.85 eV above the valence-band top its energy is below zero, so it would form until it had pushed the Fermi level back.", "Only the nearest neighbours are listed, so longer bonds may be left out. HSE06 often makes so wide a gap too narrow, by a few tenths of an eV or, in the widest, by over 2 eV, so levels may lie further from one edge or both than is given, and one just inside the true gap may be missed. The edges' error also passes into the formation energies of charged states, and of those with a shallow or localised carrier.", "At +2 the search also started with the cation that has lost its O bonded to another anion nearby. The sites were compared without such starts, which only the reported one had. Where that left a charge with several likely forms, r²SCAN relaxed each, and chose among them. A lower form that none of the starts leads to isn't ruled out."]}, "run_times": {"this_property": ["Our DFT code, r²SCAN single point (60 atoms, 12 k-points): 15 s on 16 vCPUs (Intel Xeon).", "Our DFT code, HSE06 single point with band energies (60 atoms, 8 k-points, bands at 1 k-point): 5.2 min on 32 vCPUs (Intel Xeon).", "Our DFT code, r²SCAN single point with band energies (60 atoms, 36 k-points, bands at 4 k-points): 16 s on 16 vCPUs (AMD EPYC).", "Our DFT code, r²SCAN DFPT Γ-point phonons, permittivity and Born charges with their ground state (60 atoms, 12 k-points, further k-points of its own for the field's response): 4.9 min on 16 vCPUs (Intel Xeon).", "pydefect, finite-size charge corrections, 18 runs: 2 to 4 s each on 4 vCPUs, summing to 58 s.", "Its runs, timed or not, include those on the perfect crystal, and any on an element, but not those behind its hull of competing phases."]}}